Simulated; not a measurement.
{"formula": "BaTi2(P2O7)2", "space_group": "C2/c", "property": "electric field gradients and quadrupole couplings", "method": {"name": "r²SCAN+U (U = 1.4 eV on Ti)", "program": "dft", "known_error": "In our tests on 74 crystals, none a known magnet or with a U, 83 quadrupole couplings lay typically 10% from the measured ones, but small ones can be far off, and in four salts with nearly degenerate d orbitals Fe's Mössbauer splittings were mostly 1.6 to 3 times too large."}, "notes": ["The gradients are for atoms at rest. Vzz is the tensor's principal value of largest size. A coupling is the size of eQVzz/h, for the isotope's tabulated quadrupole moment Q (Stone, IAEA, INDC(NDS)-0833, 2021). A site's number counts its element's sites in the structure's order.", "The gradients are those of the magnetic state, whose order, uneven filling of the orbitals or slight distortion can give a site a gradient or an asymmetry that the structure's symmetry forbids. Where it makes a site's atoms differ, the largest is given. An NQR line leaves out the hyperfine field of that order, which would split it.", "The remaining notes are on the crystal's structure and ground state.", "r²SCAN+U can choose the wrong magnetic order, or give one to a crystal that really has none.", "A U can give moments to a compound with one d electron that really has none, as it does the metal SrVO₃, and VO₂, whose ions really pair."], "caution": "The crystal's structure or ground state is in some doubt; see the notes after the results.", "values": {"sites": {"Ba": {"Vzz_1e21_V_per_m2": 9.92, "asymmetry": 0.12, "isotope": "137Ba", "quadrupole_coupling_size_MHz": 56.6, "highest_NQR_line_MHz": 28.4}, "Ti1": {"Vzz_1e21_V_per_m2": 6.82, "asymmetry": 0.28, "Vzz_axis": "at 15° to its shortest bond (to O)", "isotope": "49Ti", "quadrupole_coupling_size_MHz": 40.7, "highest_NQR_line_MHz": 8.66}, "Ti2": {"Vzz_1e21_V_per_m2": 6.33, "asymmetry": 0.16, "Vzz_axis": "at 37° to its shortest bond (to O)", "isotope": "49Ti", "quadrupole_coupling_size_MHz": 37.8, "highest_NQR_line_MHz": 8.09}, "P1": {"Vzz_1e21_V_per_m2": 4.53, "asymmetry": 0.11}, "P2": {"Vzz_1e21_V_per_m2": 5.56, "asymmetry": 0.29}, "O1": {"Vzz_1e21_V_per_m2": 8.92, "asymmetry": 0.19, "isotope": "17O", "quadrupole_coupling_size_MHz": 5.52, "highest_NQR_line_MHz": 1.64}, "O2": {"Vzz_1e21_V_per_m2": 9.03, "asymmetry": 0.53, "isotope": "17O", "quadrupole_coupling_size_MHz": 5.59, "highest_NQR_line_MHz": 1.6}, "O3": {"Vzz_1e21_V_per_m2": 9.0, "asymmetry": 0.01, "isotope": "17O", "quadrupole_coupling_size_MHz": 5.57, "highest_NQR_line_MHz": 1.67}, "O4": {"Vzz_1e21_V_per_m2": 9.22, "asymmetry": 0.08, "isotope": "17O", "quadrupole_coupling_size_MHz": 5.71, "highest_NQR_line_MHz": 1.71}, "O5": {"Vzz_1e21_V_per_m2": 8.9, "asymmetry": 0.24, "isotope": "17O", "quadrupole_coupling_size_MHz": 5.51, "highest_NQR_line_MHz": 1.63}, "O6": {"Vzz_1e21_V_per_m2": 8.44, "asymmetry": 0.32, "isotope": "17O", "quadrupole_coupling_size_MHz": 5.23, "highest_NQR_line_MHz": 1.54}, "O7": {"Vzz_1e21_V_per_m2": 12.6, "asymmetry": 0.47, "isotope": "17O", "quadrupole_coupling_size_MHz": 7.81, "highest_NQR_line_MHz": 2.25}}}, "structure": {"cell": {"a": 10.691, "b": 10.623, "c": 9.864, "beta": 102.65}, "sites": [["Ba", "4c", 0.25, 0.25, 0], ["Ti", "4a", 0, 0, 0], ["Ti", "4e", 0, 0.4472, 0.25], ["P", "8f", 0.0578, 0.3128, 0.5596], ["P", "8f", 0.2211, 0.0445, 0.2979], ["O", "8f", 0.0187, 0.179, 0.5825], ["O", "8f", 0.0356, 0.403, 0.8929], ["O", "8f", 0.0687, 0.3365, 0.4114], ["O", "8f", 0.1471, 0.0174, 0.4091], ["O", "8f", 0.1366, 0.0811, 0.1594], ["O", "8f", 0.1839, 0.4389, 0.2056], ["O", "8f", 0.1963, 0.3287, 0.6605]], "relaxed_in": "r²SCAN+U (U = 1.4 eV on Ti)", "starting_structure": "a calculated one from the Materials Project"}, "ground_state": {"method": "r²SCAN+U", "program": "dft", "energy_above_hull_meV_per_atom": 8, "magnetic_order": "ferromagnetic", "kind_of_order_is_decided_in_this_method": false}, "notes_on_the_results": {"notes": ["The remaining notes are on the crystal's structure and ground state.", "The magnetic order is undecided, since the lowest states are too close to rank with confidence.", "The gap depends on the order: in r²SCAN+U and on the same k-points, another state, with a net moment of 1.0 μB per formula unit, has a gap that is 0.05 eV wider.", "The electrons with a U may settle in several states, and this is the lowest that a search found in this cell."]}, "run_times": {"this_property": ["r²SCAN+U single point with electric field gradients (42 atoms, 75 k-points, spin-polarised): 70 s on 16 vCPUs (AMD EPYC)."]}}